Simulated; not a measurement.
{"formula": "Sm3WO6(BO3)", "space_group": "P6_3", "property": "Pockels effect", "method": {"name": "r²SCAN perturbation theory for χ⁽²⁾, the Raman tensors, the Born charges and the vibrations at Γ, in a clamped cell at 0 K and at low optical frequency", "program": "Our DFT code, with our own scripts for combining those by Veithen, Gonze and Ghosez's formula", "known_error": "In our tests on ten bulk crystals with gaps over 1.5 eV in r²SCAN, a main entry was typically 16% from the measured one and 0.6 to 1.3 times it, but three or four times off against films of AlN and GaN, and other entries were rougher."}, "notes": ["r is in Voigt's notation, with x along a and z along c. Symmetry gives the entries that aren't listed, and all change sign in the inverted crystal.", "Each largest value is over all polarisations of the light and directions of the field. The field's sense, which isn't given, is the one that makes r positive, and its parts' signs follow that.", "A field E changes the refractive index n by −n³rE/2.", "The tests that give the known error had no compound of Sm.", "The values leave out spin–orbit coupling.", "The remaining notes are on the crystal's structure and ground state.", "Sm is calculated as trivalent, with its 4f electrons held in the core, so their moment and levels are left out. Its PAW file is pslibrary's, regenerated with an added f projector that was set by agreement with VASP.", "Sm's empty 4f level may really lie below the conduction band, and narrow the gap.", "The gap in r²SCAN is usually too narrow, unless a real 4f level lies inside it.", "The ground state's values with spin–orbit coupling are our DFT code's without it, plus the changes that VASP finds in r²SCAN, since our DFT code can't add it with our PAW files that hold 4f electrons in the core."], "structure": {"cell": {"a": 8.602, "c": 5.457}, "sites": [["Sm", "6c", 0.0838, 0.3584, 0], ["W", "2b", "1/3", "2/3", 0.4583], ["B", "2a", 0, 0, 0.3409], ["O", "6c", 0.048, 0.1778, 0.3496], ["O", "6c", 0.1366, 0.6204, 0.229], ["O", "6c", 0.1992, 0.73, 0.6631]], "relaxed_in": "r²SCAN", "starting_structure": "a calculated one from the Materials Project"}, "values": {"largest_r_pm_per_V": 1.96, "largest_n3r_pm_per_V": 17.0, "largest_n3r_over_the_permittivity_along_the_field_pm_per_V": 1.05, "of_the_largest_r": {"light_polarised": "along c", "field": "along c", "electrons_part_pm_per_V": 0.28, "ions_part_pm_per_V": 1.68, "clamped_permittivity_along_the_field": 16.1, "vibrations_that_give_most": [{"frequency_cm-1": 389, "part_pm_per_V": 1.15, "kinetic_energy": "87% on O"}, {"frequency_cm-1": 544, "part_pm_per_V": 0.34, "kinetic_energy": "99% on O"}, {"frequency_cm-1": 90, "part_pm_per_V": 0.32, "kinetic_energy": "68% on Sm and 29% on O"}]}, "r_pm_per_V": {"r33": 1.96, "r41": -0.1, "r51": -0.07, "r13": 0.03}, "electrons_parts_pm_per_V": {"r33": 0.28, "r41": 0.0, "r51": -0.07, "r13": -0.07}, "ions_parts_pm_per_V": {"r33": 1.68, "r41": -0.1, "r51": 0.0, "r13": 0.1}, "refractive_indices_for_light_polarised": {"across c": 2.029, "along c": 2.052}}, "ground_state": {"method": "r²SCAN", "program": "our DFT code", "energy_above_hull_meV_per_atom": 0, "magnetic_order_without_4f_moments": "none"}, "notes_on_the_results": {"notes": ["The electrons' response keeps r²SCAN's own gap, which is about 3.8 eV on its k-mesh, though a mesh can miss the band edges. The cell is clamped, as above its acoustic resonances, so the part that a piezoelectric strain adds is left out.", "The product n³r is largest for about the same light and field as r.", "The ratio of n³r to the clamped permittivity along the field is largest for about the same light and field as r."]}, "run_times": {"this_property": ["Our DFT code, r²SCAN DFPT Raman tensors and χ⁽²⁾ with their ground state (28 atoms, 12 k-points, 96-point k-mesh for the field's response in a reduced basis): 39 min on 16 vCPUs (Intel Xeon).", "Our DFT code, r²SCAN DFPT Γ-point phonons, permittivity and Born charges with their ground state (28 atoms, 45 k-points): 74 min on 4 vCPUs (Intel Xeon 6975P-C).", "Together these used 15 vCPU-hours."]}}